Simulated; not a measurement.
{"formula": "SrPuO2(TeO3)2", "space_group": "C2/m", "property": "orbital make-up of the electronic states", "method": {"name": "r²SCAN+rVV10, with Löwdin's projections of the states", "program": "our DFT code", "known_error": "In our tests on 61 crystals, our DFT code and VASP agreed within 0.05 eV on a centre and 1 point on a share nine times in ten, but another choice of orbitals often changes a share by 10 to 60% of itself, and typically moves a centre by 0.1 eV, or by 0.3 for an early metal's d and 0.7 for a metal's p."}, "notes": ["Our DFT code projects the states on free atoms' orbitals, made orthogonal by Löwdin's method, and our own script averages over energy, so counts and shares are approximate.", "A shell's centre is the mean energy of the middle 80% of its filled states, over all its element's atoms, and its marks are the means around their 10% and 90% points. Its count includes its share of the bonds, so a formally empty shell has one too.", "What a shell has below the lowest energy that is counted, as in the 2s bands of N, O and F, is left out, so its count can be short.", "Energies are from the valence-band top, and states are counted down to −12 eV, or −17 for Te 5s. A shell may have gaps between its marks, so its centre is a mean and needn't be a level. Weight in a distant band can pull a mark far out, and the centre too.", "In reality the 5f states of Pu are much changed by spin–orbit coupling and by correlation, which are left out, so their figures are only a rough guide.", "The shares of the highest filled and the lowest empty state are means over any states that are degenerate with them. Those within 0.3 eV can differ, since a flatter band nearby can outweigh that state.", "The rest of the states lies in shells that aren't named, such as most elements' outer s, or in no orbital, as between the atoms. Most metals' empty p shells aren't projected on, so their neighbours' counts and shares take in part of that weight.", "The empty d shell of Sr is projected on for the shares, and not for the counts.", "The d shells of Sr and Pu are wide enough to take in part of the neighbours' states, so their weight in the filled states can be too high.", "These states are calculated without spin–orbit coupling, which would split Te 5p.", "The remaining notes are on the crystal's structure and ground state.", "A partly filled 5f shell has several states in r²SCAN, and a calculation can end in one that is up to 0.1 eV per atom above the lowest, with another gap and another ranking of the magnetic orders.", "r²SCAN puts the filled 5f levels of plutonium too high and the empty ones too low, so the real gap may be much wider than r²SCAN's, as it was by 1.5 to 2 eV in our tests of three dioxides.", "With spin–orbit coupling a gap in r²SCAN+rVV10 is usually too narrow, so it needn't be nearer the real one than the gap without.", "r²SCAN+rVV10 can choose the wrong magnetic order, or give one to a crystal that really has none."], "caution": "The crystal's structure or ground state is in some doubt; see the notes after the results.", "values": {"filled_shells": {"Pu 6d": {"electrons_per_atom": 1.6, "centre_eV": -3.86, "lower_mark_eV": -5.2, "upper_mark_eV": -1.9}, "Pu 5f": {"electrons_per_atom": 4.8, "centre_eV": -1.67, "lower_mark_eV": -3.7, "upper_mark_eV": -0.1}, "Te 5s": {"electrons_per_atom": 1.3, "centre_eV": -7.9, "lower_mark_eV": -9.4, "upper_mark_eV": -1.0}, "Te 5p": {"electrons_per_atom": 1.9, "centre_eV": -3.92, "lower_mark_eV": -5.2, "upper_mark_eV": -1.1}, "O 2p": {"electrons_per_atom": 4.8, "centre_eV": -2.58, "lower_mark_eV": -4.9, "upper_mark_eV": -0.9}}, "shares_within_0.3_eV_of_the_valence_band_top_percent": {"Pu 5f": 69, "O 2p": 22, "Te 5p": 4, "Te 5s": 2, "the rest": 3}, "shares_within_0.3_eV_of_the_conduction_band_bottom_percent": {"Pu 5f": 84, "O 2p": 12, "Te 5p": 1, "the rest": 2}, "shares_of_the_highest_filled_state_percent": {"Pu 5f": 77, "O 2p": 20, "Te 5p": 1, "the rest": 2}, "shares_of_the_lowest_empty_state_percent": {"Pu 5f": 89, "O 2p": 7, "Sr 4d": 1, "Te 5p": 1, "the rest": 2}, "other_spins_edge_below_the_valence_band_top_eV": 0.38, "other_spins_edge_above_the_conduction_band_bottom_eV": 0.44, "top_and_bottom_have_opposite_spins": false}, "structure": {"cell": {"a": 13.19, "b": 5.745, "c": 5.389, "beta": 110.64}, "sites": [["Sr", "2a", 0, 0, 0], ["Pu", "2d", 0, 0.5, 0.5], ["Te", "4i", 0.2101, 0, 0.7215], ["O", "4i", 0.1768, 0, 0.3606], ["O", "4i", 0.4303, 0, 0.7284], ["O", "8j", 0.1102, 0.2283, 0.7536]], "relaxed_in": "r²SCAN+rVV10", "starting_structure": "a calculated one from the Alexandria database"}, "ground_state": {"method": "r²SCAN+rVV10", "program": "our DFT code", "energy_above_hull_meV_per_atom": 106, "magnetic_order": "ferromagnetic", "kind_of_order_is_decided_in_this_method": false}, "notes_on_the_results": {"notes": ["The remaining notes are on the crystal's structure and ground state.", "The ground state's moments on plutonium are the spins alone, without the orbital moments that spin–orbit coupling brings. The real moments on plutonium, and their order, may be quite different, or they may vanish.", "The magnetic order is undecided, since the lowest states are too close to rank with confidence."]}, "run_times": {"this_property": ["Our DFT code, r²SCAN+rVV10 single point with density of states, 2 runs (12 atoms, 5×5×5 k-mesh, 11×11×11 k-mesh for the density of states, spin-polarised): 79 s to 1.8 min each on 16 vCPUs (Intel Xeon).", "Of these, the runs added for the analysis of the shells (methods run: r²SCAN+rVV10) used 21 vCPU-minutes.", "Of these, the runs added for the analysis of the band edges (methods run: r²SCAN+rVV10) used 29 vCPU-minutes.", "A calculation may also rest on runs that weren't added for it."]}}